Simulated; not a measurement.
{"formula": "Ca2CoRhO6", "space_group": "P-1", "property": "Bader charges", "method": {"name": "r²SCAN+U (U = 2.3 eV on Co), with Bader's analysis of the density", "program": "our DFT code", "known_error": "In our tests on over 100 crystals, our DFT code's and VASP's mean charges of an element differed by 0.01 e in the median, and by about 0.3 e at most, in perchlorates, where our DFT code's match a calculation with all the electrons."}, "notes": ["A Bader charge is not an oxidation state: in a salt it's usually smaller, and in an alloy it also counts how the atoms share the space.", "Our own script averages the atoms' charges, and gives any maximum of the density on a bond between two like atoms of a non-metal or metalloid to those atoms.", "Electrons between the atoms, as in an electride, count as an atom's unless the density has a maximum there.", "The remaining notes are on the crystal's structure and ground state.", "r²SCAN+U can choose the wrong magnetic order, or give one to a crystal that really has none."], "caution": "The crystal's structure or ground state is in some doubt; see the notes after the results.", "values": {"mean_charges_e": {"Ca": 1.62, "Co": 1.74, "Rh": 1.81, "O": -1.13}, "mean_basin_volumes_Å3": {"Ca": 11.5, "Co": 7.4, "Rh": 9.9, "O": 12.0}}, "structure": {"cell": {"a": 5.363, "b": 5.408, "c": 5.385, "alpha": 119.54, "beta": 118.94, "gamma": 90.78}, "sites": [["Ca", "2i", 0.2643, 0.7653, 0.5172], ["Co", "1a", 0, 0, 0], ["Rh", "1e", 0.5, 0.5, 0], ["O", "2i", 0.1627, 0.6519, 0.9076], ["O", "2i", 0.3001, 0.1985, 0.0072], ["O", "2i", 0.3033, 0.2001, 0.5091]], "relaxed_in": "r²SCAN+U (U = 2.3 eV on Co)", "starting_structure": "a calculated one from the Alexandria database"}, "ground_state": {"method": "r²SCAN+U", "program": "our DFT code", "energy_above_hull_meV_per_atom": 73, "magnetic_order": "antiferromagnetic", "kind_of_order_is_decided_in_this_method": false}, "notes_on_the_results": {"notes": ["The remaining notes are on the crystal's structure and ground state.", "The magnetic order is undecided, since the lowest states are too close to rank with confidence.", "In its magnetic order, a distortion shifts atoms by up to 0.02 Å, which is averaged out in the structure that is given.", "The crystal comes out as a metal with its U, which suits insulators: a U favours moments, and an order of charges or orbitals that would open a gap can be missed.", "The ground state leaves out spin–orbit coupling, which is strong on Rh, and can change or remove the moments, and with them the order and any gap."]}, "run_times": {"this_property": ["Our DFT code, r²SCAN+U single point with Bader charges (40 atoms, 288 k-points, spin-polarised): 3.1 min on 32 vCPUs (AMD EPYC)."]}}